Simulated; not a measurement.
{"formula": "RbMoO(PO4)Cl", "space_group": "P4/nmm", "property": "altermagnetism and spin splitting", "method": {"name": "r²SCAN+U (U = 2.7 eV on Mo)", "program": "dft", "known_error": "Its classing of a given order agreed with a second analysis for all 137 antiferromagnets in our tests, so it is as sure as the calculated order and structure."}, "notes": ["In the calculated order, spins are opposed in half of the Mo–Mo pairs at 4.77 Å and in all at 6.49 Å. The real crystal's pattern can be another.", "The remaining notes are on the crystal's structure and ground state.", "The gap in r²SCAN+U may be too narrow, but a U on Mo or W can also open a gap in a crystal that is really a metal.", "r²SCAN+U can choose the wrong magnetic order, or give one to a crystal that really has none.", "A U can give moments to a compound with one d electron that really has none, as it does the metal SrVO₃, and VO₂, whose ions really pair."], "structure": {"origin_choice": 2, "cell": {"a": 6.486, "c": 7.547}, "sites": [["Rb", "2a", 0.75, 0.25, 0], ["Mo", "2c", 0.25, 0.25, 0.4121], ["P", "2b", 0.75, 0.25, 0.5], ["O", "2c", 0.25, 0.25, 0.6321], ["O", "8i", 0.25, 0.5618, 0.3764], ["Cl", "2c", 0.25, 0.25, 0.0649]], "relaxed_in": "r²SCAN+U (U = 2.7 eV on Mo)", "starting_structure": "a calculated one from the Materials Project"}, "values": {"is_altermagnet": false, "largest_spin_moment_within_a_sphere_μB": 0.42}, "measured": ["Measured: ordered moment 0.53 μB (for Mo, 1.5 K, neutron powder diffraction)."], "ground_state": {"method": "r²SCAN+U", "program": "dft", "energy_above_hull_meV_per_atom": 0, "magnetic_order": "antiferromagnetic"}, "notes_on_the_results": {"notes": ["It isn't an altermagnet, since a translation takes one spin's atoms to the other's, which makes the two spins' bands the same at every k-point. None of the orders that were searched is one."]}}